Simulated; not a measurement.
{"material": "amorphous SiO₂/largely crystalline HfO₂ with an oxide layer of 50% Sm and 50% V", "family": "dipole layers between amorphous silica and largely crystalline hafnia", "design": {"dopant": "Sm", "codopant": "V", "share": 50}, "added_cations_1e14_per_cm2": {"Sm": 3.63, "V": 3.63}, "method": "Learned potentials made this structure. NEP89 quenched the two films, and PET-MAD relaxed them, and then, with every mass set to 25 u, melted the middle of the stack at 5000 K, held it at 3200 K for 4.5 ps, cooled it to 1400 K in 9 ps and then to 100 K, and relaxed it. r²SCAN in our DFT code at 500 eV (PAW, Γ point, dipole correction) then relaxed it for up to 12 steps, towards 0.12 eV/Å. Atoms tagged 0 stayed where the potentials put them, and those tagged 2 moved as one body. The undoped stacks' and crystalline oxides' values were calculated beforehand in our DFT code, with the same PAW files. A threshold shift is the vacuum step of a blank, which is the same stack with a layer of HfO₂, less this stack's. The learned potential is poor for open 4f shells, so it melted Y in place of Sm, and only the DFT relaxation tells the two apart. There Sm is trivalent, with its 4f electrons held in the core, so their levels are left out of the gap.", "check_against_measurements": "This method missed its check: for six elements, differences between mean shifts were 0.32 V off, where 0.25 was allowed and predicting no change gives 0.44. That supports a large change's direction, and not its size. The other quantities are unchecked. No measured shift was compared for Sm. No measured shift was compared for V.", "limits": "There is no silicon channel, gate metal or fixed charge, and the layer was put at the interface by hand. The potentials have no explicit long-range electrostatics. PET-MAD's energies favour large dipoles more than r²SCAN's do, so it probably exaggerates differences between layers. The slab's free faces can set its gap. The melt's height is fixed by an assumed volume for each oxide, which the added thickness mostly repeats.", "note": "This is one small glass. Its step scatters from glass to glass by 0.6 to 1.2 V, depending on the layer, so only the mean of many is a prediction. A state's shares are as our DFT code divides it among the atoms, and another division would give other shares.", "caution": "Some of these results are doubtful; see the notes after them.", "zero_of_the_shifts": "The blank only adds HfO₂ to HfO₂, which should shift nothing, yet its vacuum step lies 0.26 ± 0.05 V from that of the stack with no layer, for an unknown cause. So the zero of these shifts is unsure by about that much, and those from the blank were mostly more negative than the measured ones. This layer's mean shift is negative from the blank and positive from the stack with no layer, so the calculation doesn't show which way it moves a threshold.", "threshold_shift_of_all_cells_V": {"mean": -0.241, "standard_error": 0.066, "cells": 127, "mean_from_the_stack_with_no_layer": 0.026}, "r2SCAN": {"vacuum_step_hafnia_less_silica_eV": -1.665, "slab_gap_eV": 2.192, "highest_filled_state_shares": {"Si": 0.0, "O": 0.95, "Hf": 0.04, "Sm": 0.01, "V": 0.0}, "lowest_empty_state_shares": {"Si": 0.0, "O": 0.26, "Hf": 0.02, "Sm": 0.0, "V": 0.72}, "threshold_shift_V": -0.13, "largest_force_left_eV_per_angstrom": 0.108, "dopants": {"Sm": {"effective_coordination_number": 5.66, "oxygen_bond_angstrom": 2.337, "share_of_its_oxygens_on_Si": 0.05, "share_of_its_oxygens_on_Hf": 0.7}, "V": {"effective_coordination_number": 3.66, "oxygen_bond_angstrom": 1.71, "share_of_its_oxygens_on_Si": 0.07, "share_of_its_oxygens_on_Hf": 0.36}}, "Si_O_Si_bridges": 47, "oxygens_on_one_Si": 2, "O_O_bonds": 0}, "structure_from_the_learned_potentials": {"cell_angstrom": [10.5, 10.5, 30.0], "elements": "Si O O Si O O Si O O O O O O O O O O O Si Si O Si O O O O Si Si O O Si O O Si Si O Si O Si Si O O O O Si Si O O O O O O O Si Si O O O Si Si Si O O Si O O O Si O O O Si O O O O Hf O O O O Hf O O O O Hf O O O O O O Hf O Hf O O Hf O O O O Hf Hf Hf Hf Hf O Hf Hf Hf Hf O Hf Hf Hf O Hf O O O O Hf O Hf O O O O O O O O O O Hf O O Hf O Hf O O O Sm O O O V Sm O O O O O O O O Sm O O O O V V V Sm", "tags": "001001101000110110010000100110111011001001111000011011011100100101110101111211211112112222121222212212221121211121221122111221112212122211222112111111111111111111111111", "positions_angstrom": [[9.808, 4.388, 6.173], [6.827, 3.411, 7.967], [9.691, 6.408, 12.207], [0.954, 9.727, 6.621], [6.502, 7.398, 5.625], [4.896, 6.697, 10.037], [3.001, 4.498, 9.317], [2.878, 5.903, 8.529], [8.684, 7.458, 9.957], [0.759, 0.532, 5.635], [5.803, 4.938, 6.177], [9.678, 7.114, 7.628], [6.675, 10.077, 16.958], [4.208, 1.06, 11.719], [9.866, 4.404, 7.788], [3.042, 8.351, 9.392], [9.461, 1.414, 12.044], [4.779, 7.23, 7.462], [6.358, 0.833, 6.609], [8.562, 0.229, 11.339], [8.28, 4.0, 5.779], [10.03, 7.358, 6.065], [0.396, 3.266, 5.68], [7.738, 0.859, 7.507], [6.406, 4.418, 10.331], [0.888, 8.255, 5.939], [6.811, 3.658, 6.37], [10.034, 6.901, 10.708], [2.311, 9.862, 11.409], [4.859, 0.7, 7.325], [0.097, 4.181, 9.185], [3.141, 7.308, 11.84], [5.941, 2.859, 12.343], [3.263, 0.778, 7.759], [5.827, 3.397, 9.214], [3.248, 4.827, 10.902], [3.914, 7.117, 8.805], [10.159, 9.804, 7.643], [5.736, 1.542, 11.411], [6.037, 6.415, 6.82], [4.265, 3.652, 8.786], [10.448, 3.792, 12.529], [5.84, 1.918, 9.842], [1.64, 3.717, 9.036], [4.161, 6.105, 11.377], [0.844, 1.93, 6.485], [7.196, 6.24, 7.978], [6.655, 10.052, 5.628], [10.175, 5.834, 5.499], [1.565, 1.88, 11.408], [0.068, 5.59, 9.948], [2.39, 1.992, 7.048], [0.749, 7.953, 10.733], [2.771, 0.852, 10.96], [7.415, 8.677, 6.022], [8.915, 9.44, 12.223], [9.945, 3.04, 10.119], [3.068, 0.929, 9.366], [9.21, 0.554, 8.154], [8.287, 7.394, 8.397], [0.041, 2.497, 11.538], [6.299, 2.237, 5.764], [8.869, 8.301, 5.377], [2.306, 8.352, 10.861], [10.222, 1.77, 7.685], [7.84, 4.619, 12.573], [6.954, 0.496, 11.592], [6.377, 4.374, 11.962], [7.6, 8.695, 7.664], [8.956, 0.28, 9.742], [2.43, 9.941, 7.289], [9.384, 4.967, 12.896], [5.291, 7.92, 18.403], [8.007, 8.227, 18.856], [6.275, 5.451, 21.003], [6.246, 9.011, 24.611], [6.203, 4.149, 19.289], [4.659, 5.486, 19.036], [2.748, 9.014, 24.613], [9.715, 5.486, 20.864], [4.474, 0.002, 19.056], [8.221, 1.352, 17.204], [6.615, 1.989, 16.12], [4.493, 6.608, 22.609], [2.758, 5.545, 20.955], [7.84, 7.5, 15.324], [4.491, 2.611, 24.185], [9.745, 6.572, 24.57], [0.995, 9.333, 22.8], [2.745, 3.759, 24.623], [7.976, 0.34, 19.029], [6.242, 1.318, 24.556], [2.601, 2.648, 20.308], [2.745, 10.448, 23.08], [0.987, 1.363, 22.6], [6.247, 10.449, 23.083], [4.491, 1.358, 22.599], [10.081, 2.355, 17.439], [9.746, 10.452, 23.086], [9.746, 9.016, 24.618], [9.637, 9.96, 17.318], [4.496, 9.331, 22.794], [7.995, 1.362, 22.604], [4.497, 7.865, 24.19], [0.927, 1.627, 20.585], [8.002, 1.705, 20.537], [0.992, 2.61, 24.19], [4.607, 6.829, 20.49], [6.24, 3.759, 24.613], [9.734, 9.397, 19.304], [8.039, 6.851, 20.559], [1.023, 6.725, 20.411], [7.998, 7.865, 24.19], [9.744, 7.963, 20.752], [6.243, 5.199, 23.089], [2.744, 5.2, 23.095], [2.6, 9.592, 19.2], [4.732, 2.796, 18.828], [0.996, 7.867, 24.195], [9.743, 1.32, 24.56], [6.138, 4.61, 17.092], [2.659, 0.184, 20.927], [6.28, 2.757, 20.814], [9.745, 5.202, 23.096], [7.998, 6.611, 22.608], [0.483, 0.745, 16.686], [9.727, 0.212, 20.947], [6.273, 8.056, 20.795], [7.996, 4.085, 22.803], [7.999, 9.334, 22.798], [9.34, 6.13, 17.052], [2.745, 6.572, 24.566], [0.948, 8.334, 18.975], [2.741, 1.317, 24.551], [0.994, 4.086, 22.808], [6.248, 6.569, 24.56], [6.29, 9.429, 19.262], [6.247, 0.251, 20.925], [4.49, 4.082, 22.798], [7.993, 2.613, 24.19], [9.742, 3.762, 24.622], [4.515, 1.562, 20.42], [5.088, 3.964, 14.731], [0.991, 6.613, 22.612], [3.426, 3.982, 16.723], [9.61, 4.37, 18.718], [4.403, 9.764, 15.069], [10.389, 7.97, 15.068], [1.027, 5.393, 18.892], [5.914, 0.362, 15.656], [2.919, 4.279, 18.871], [9.529, 5.237, 14.487], [7.734, 5.58, 18.969], [6.811, 10.475, 14.35], [9.361, 0.894, 15.425], [9.803, 2.76, 20.363], [1.767, 0.824, 14.958], [4.272, 1.534, 16.076], [0.949, 0.46, 18.921], [6.846, 6.775, 17.298], [7.775, 2.852, 18.647], [2.428, 10.098, 17.087], [2.976, 8.001, 20.335], [5.311, 5.56, 12.385], [4.987, 3.513, 16.235], [9.377, 6.693, 15.472], [3.186, 0.272, 15.694], [8.859, 9.502, 14.331]]}, "structure_after_r2SCAN": {"cell_angstrom": [10.5, 10.5, 30.0], "elements": "Si O O Si O O Si O O O O O O O O O O O Si Si O Si O O O O Si Si O O Si O O Si Si O Si O Si Si O O O O Si Si O O O O O O O Si Si O O O Si Si Si O O Si O O O Si O O O Si O O O O Hf O O O O Hf O O O O Hf O O O O O O Hf O Hf O O Hf O O O O Hf Hf Hf Hf Hf O Hf Hf Hf Hf O Hf Hf Hf O Hf O O O O Hf O Hf O O O O O O O O O O Hf O O Hf O Hf O O O Sm O O O V Sm O O O O O O O O Sm O O O O V V V Sm", "tags": "001001101000110110010000100110111011001001111000011011011100100101110101111211211112112222121222212212221121211121221122111221112212122211222112111111111111111111111111", "positions_angstrom": [[9.808, 4.388, 6.173], [6.827, 3.411, 7.967], [9.687, 6.4, 12.218], [0.954, 9.727, 6.621], [6.502, 7.398, 5.625], [4.886, 6.683, 10.04], [2.998, 4.497, 9.314], [2.878, 5.903, 8.529], [8.684, 7.454, 9.959], [0.759, 0.532, 5.635], [5.803, 4.938, 6.177], [9.678, 7.114, 7.628], [6.73, 9.85, 17.122], [4.202, 1.051, 11.714], [9.866, 4.404, 7.788], [3.047, 8.35, 9.397], [9.466, 1.405, 12.053], [4.779, 7.23, 7.462], [6.358, 0.833, 6.609], [8.557, 0.232, 11.334], [8.28, 4.0, 5.779], [10.03, 7.358, 6.065], [0.396, 3.266, 5.68], [7.738, 0.859, 7.507], [6.394, 4.411, 10.335], [0.888, 8.255, 5.939], [6.811, 3.658, 6.37], [10.032, 6.893, 10.713], [2.3, 9.861, 11.406], [4.859, 0.7, 7.325], [0.094, 4.178, 9.185], [3.141, 7.312, 11.846], [5.917, 2.86, 12.343], [3.263, 0.778, 7.759], [5.826, 3.39, 9.213], [3.238, 4.828, 10.9], [3.914, 7.117, 8.805], [10.159, 9.804, 7.643], [5.73, 1.538, 11.416], [6.037, 6.415, 6.82], [4.265, 3.652, 8.786], [10.435, 3.786, 12.539], [5.839, 1.914, 9.847], [1.637, 3.716, 9.034], [4.151, 6.103, 11.383], [0.844, 1.93, 6.485], [7.196, 6.24, 7.978], [6.655, 10.052, 5.628], [10.175, 5.834, 5.499], [1.562, 1.879, 11.409], [0.061, 5.581, 9.956], [2.39, 1.992, 7.048], [0.755, 7.935, 10.738], [2.766, 0.848, 10.957], [7.415, 8.677, 6.022], [8.918, 9.423, 12.179], [9.945, 3.035, 10.123], [3.064, 0.927, 9.365], [9.21, 0.554, 8.154], [8.287, 7.394, 8.397], [0.038, 2.495, 11.54], [6.299, 2.237, 5.764], [8.869, 8.301, 5.377], [2.308, 8.348, 10.862], [10.222, 1.77, 7.685], [7.831, 4.613, 12.56], [6.958, 0.508, 11.619], [6.36, 4.369, 11.965], [7.6, 8.695, 7.664], [8.946, 0.294, 9.741], [2.43, 9.941, 7.289], [9.369, 4.959, 12.904], [5.257, 7.846, 18.731], [8.047, 8.106, 19.126], [6.324, 5.33, 21.244], [6.306, 8.905, 24.867], [6.272, 4.015, 19.525], [4.758, 5.386, 19.221], [2.808, 8.908, 24.869], [9.769, 5.372, 21.113], [4.543, -0.085, 19.338], [8.268, 1.189, 17.441], [6.615, 1.802, 16.406], [4.553, 6.502, 22.864], [2.835, 5.439, 21.187], [7.858, 7.425, 15.407], [4.551, 2.505, 24.441], [9.804, 6.466, 24.826], [1.054, 9.227, 23.056], [2.804, 3.653, 24.878], [8.019, 0.201, 19.27], [6.302, 1.212, 24.812], [2.655, 2.522, 20.531], [2.805, 10.342, 23.335], [1.047, 1.257, 22.856], [6.306, 10.343, 23.339], [4.55, 1.252, 22.855], [10.144, 2.19, 17.666], [9.806, 10.347, 23.342], [9.806, 8.91, 24.873], [9.676, 9.825, 17.567], [4.556, 9.225, 23.05], [8.055, 1.256, 22.859], [4.556, 7.759, 24.445], [0.986, 1.5, 20.834], [8.059, 1.581, 20.782], [1.052, 2.505, 24.446], [4.657, 6.703, 20.726], [6.299, 3.653, 24.868], [9.788, 9.275, 19.564], [8.098, 6.722, 20.81], [1.102, 6.641, 20.667], [8.057, 7.759, 24.446], [9.798, 7.852, 21.006], [6.303, 5.093, 23.344], [2.803, 5.094, 23.351], [2.68, 9.485, 19.464], [4.81, 2.664, 19.083], [1.055, 7.761, 24.45], [9.803, 1.214, 24.816], [6.254, 4.432, 17.305], [2.702, 0.065, 21.185], [6.35, 2.649, 21.076], [9.805, 5.096, 23.352], [8.058, 6.505, 22.863], [0.529, 0.567, 16.922], [9.781, 0.09, 21.199], [6.327, 7.937, 21.075], [8.055, 3.979, 23.058], [8.059, 9.228, 23.053], [9.308, 6.012, 17.146], [2.805, 6.466, 24.822], [1.015, 8.241, 19.239], [2.8, 1.211, 24.806], [1.054, 3.98, 23.064], [6.308, 6.463, 24.816], [6.339, 9.309, 19.567], [6.319, 0.141, 21.192], [4.55, 3.976, 23.053], [8.053, 2.507, 24.445], [9.802, 3.656, 24.878], [4.571, 1.468, 20.681], [5.332, 3.857, 14.874], [1.051, 6.508, 22.868], [3.597, 3.798, 16.829], [9.671, 4.264, 18.893], [4.454, 9.47, 15.39], [10.419, 7.86, 15.194], [1.084, 5.39, 19.102], [5.926, 0.166, 15.86], [2.968, 4.161, 18.986], [9.491, 5.213, 14.502], [7.772, 5.478, 19.201], [6.768, 10.4, 14.493], [9.377, 0.767, 15.67], [9.863, 2.622, 20.603], [1.745, 0.451, 15.125], [4.306, 1.356, 16.094], [1.001, 0.334, 19.161], [6.836, 6.696, 17.473], [7.815, 2.695, 18.888], [2.52, 10.049, 17.362], [3.027, 7.896, 20.614], [5.29, 5.546, 12.398], [5.173, 3.357, 16.363], [9.372, 6.609, 15.572], [3.219, 0.05, 15.868], [8.912, 9.45, 14.356]]}, "notes_on_the_results": {"known_limit": "Where our DFT code holds a lanthanide's 4f shell in the core, it uses pslibrary's PAW files with an added f projector. That projector was set by agreement with VASP, so a repeat in VASP isn't wholly independent. "}, "run_times": ["melt and quench of 2 cells with the learned potential PET-MAD, 64 runs (168 atoms): 2,203 to 5,305 s each on 4 vCPUs (AMD EPYC, Intel Xeon).", "r²SCAN relaxation in our DFT code, 128 runs (168 atoms): 153 to 782 s each on 16 vCPUs (AMD EPYC, Intel Xeon).", "HSE06 single point in our DFT code, 4 runs (168 atoms): 536 to 917 s each on 16 vCPUs (AMD EPYC)."]}